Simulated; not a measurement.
{"formula": "SrTiO3", "space_group": "P6_3/mmc", "property": "spin–orbit splittings at the band edges", "method": {"name": "r²SCAN with spin–orbit coupling", "program": "dft", "known_error": "In our tests on 11 semiconductors with no atom heavier than tellurium, r²SCAN's split-off energies were typically 5% under the measured ones (in Carrier and Wei, arXiv:cond-mat/0403409), while its gaps are usually too narrow, and its spin splittings have had only one test against measurement (Sakano et al., arXiv:1205.3005)."}, "notes": ["The bands, and so the gap, were made self-consistent with spin–orbit coupling, with no atom moved.", "The crystal has an inversion, which with time reversal keeps every level twofold, so no band's spins are split.", "The remaining notes are on the crystal's structure and ground state.", "The gap in r²SCAN is typically 20 to 30% too narrow, by our tests."], "caution": "The crystal's structure or ground state is in some doubt; see the notes after the results.", "values": {"r²SCAN_gap_without_the_coupling_eV": 2.24, "r²SCAN_gap_with_the_coupling_eV": 2.24, "valence_top_at": "Γ", "conduction_bottom_at": "Γ", "valence_spin_splitting_meV": 0, "valence_spin_splitting_coefficient_α_eV_Å": 0, "conduction_spin_splitting_meV": 0, "conduction_spin_splitting_coefficient_α_eV_Å": 0}, "measured": ["Measured on SrTiO3 (perovskite): band gap 3.2 eV (indirect, approximate).", "Measured on SrTiO3 (cubic perovskite, Pm-3m): band gap 3.2 eV.", "Measured on SrTiO3 (Pm-3m): band gap 3.2 eV (powder, photoelectrochemical photocurrent spectrum)."], "structure": {"cell": {"a": 5.576, "c": 13.743}, "sites": [["Sr", "2b", 0, 0, 0.25], ["Sr", "4f", "1/3", "2/3", 0.1037], ["Ti", "2a", 0, 0, 0], ["Ti", "4f", "1/3", "2/3", 0.6532], ["O", "6h", 0.5112, 0.0224, 0.25], ["O", "12k", 0.1644, 0.3288, 0.582]], "relaxed_in": "r²SCAN", "starting_structure": "a calculated one from the Materials Project"}, "ground_state": {"method": "r²SCAN", "program": "dft", "energy_above_hull_meV_per_atom": 47, "magnetic_order": "none"}, "notes_on_the_results": {"notes": ["Without the coupling, neither edge is a threefold level that lies clear of the other bands, so no split-off energy is given.", "The remaining notes are on the crystal's structure and ground state.", "The crystal lies 47 meV per atom above another structure of this formula, one from the Materials Project in space group I4/mcm."]}, "run_times": {"this_property": ["r²SCAN+SOC single point with band energies (30 atoms, 32 k-points, with a search for the band edges over many further k-points): 19 s on 16 vCPUs (AMD EPYC)."]}}